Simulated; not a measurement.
{"material": "amorphous LaNbO₄ on Si", "family": "amorphous insulators on silicon, germanium and other cubic channels", "design": {"channel": "Si", "host": "Nb", "guest": "La", "share": 0.5, "nitrogen": 0}, "what": "one periodic stack of amorphous LaNbO₄ and Si(001), with two interfaces", "formula": "La18Nb18O88Si88", "method": "A stack is periodic, with two abrupt interfaces on Si(001), and has no native oxide, interlayer, hydrogen or fixed charge. The insulator has just enough extra anions to take the electrons of the faces' cut bonds. The insulator was melted and quenched between the faces by the learned potential PET-MAD, with every mass set to 25 u, under restraints that keep the channel whole, its back bonds free of anions, the anions apart and the film unpolarised. Then r²SCAN relaxed it for up to about eight steps at one k-point, with the channel's inner planes held, and lined up the two sides by the potentials at their atoms. The insulator's edges are medians over 6 cells of the glass alone, which PET-MAD quenched and r²SCAN relaxed. They are from PBE0 with 1/ε∞ of exact exchange, in one snapshot of PET-MAD's zero-point and 300 K vibrations. The channel's edges are HSE06's at r²SCAN's lattice, with the valence edge raised as spin–orbit coupling raises r²SCAN's. The code is our DFT code, but for the channel's lattice and spin–orbit shift and the glass's ε∞, which are VASP's.", "check_against_measurements": {"summary": "This method failed its check, against internal photoemission from one group on 12 channels and photoemission from seven groups on silicon. Between channels, a change in the insulator's conduction edge over the channel's valence edge was 0.68 eV off (root mean square), where 0.5 was allowed and predicting no change gives 0.70. A change of insulator was 0.69 eV off for electrons, against 0.64, and 0.87 for holes, against 0.92. Without silica, both were about twice as far off as predicting no change. Against internal photoemission, the conduction edges of insulators other than silica lay 0.5 eV too low on silicon, on average, and 0.5 eV too high on germanium. Barriers for holes were 0.7 eV too high on average, and Al₂O₃'s and HfO₂'s on silicon 0.9 to 2.3 eV too high. Nine of the alloy channels weren't compared, SiGe among them. The channel's gap, which the barrier for electrons subtracts, is unchecked, as are the density, the permittivity and the bonds.", "properties": {}}, "caveats": ["The potential feels no long-range field, and it sets where the ions near the interface end up, and so the interface's dipole. Melting eight pairs again in r²SCAN moved their mean barriers by up to 0.7 eV, and the standard errors leave that out.", "A stack has a gap if r²SCAN gives it over 0.3 eV at its one k-point. The others are averaged in, and the mean is unsound if they are the majority.", "By our own rule, a cell is partly crystallised if its cations' strongest Bragg peak is over half a perfect crystal's. Glassy ones have 0.15 to 0.4 of it, and some lie between.", "The hybrid's gaps of these glasses can miss those of real films by about 2 eV either way. Silica's is 9.9 eV against a measured 8.9 (Afanas'ev and Stesmans, 2000)."], "against_photoemission": "This very pair wasn't compared. In the check's AlLaO₃ on Si, the insulator's conduction edge over the channel's valence edge is within 0.1 eV of one group's measured value, and the barrier for holes is 0.36 eV above what follows from that group's gap of the insulator. In the check's LaLuO₃ on Si, the insulator's conduction edge over the channel's valence edge is 0.12 eV below one group's measured value, and the barrier for holes is 0.21 eV above what follows from that group's gap of the insulator. In the check's LaScO₃ on Si, the insulator's conduction edge over the channel's valence edge is 0.18 eV below one group's measured value, and the barrier for holes is within 0.1 eV of what follows from that group's gap of the insulator. This design may miss by another amount.", "this_stack": {"electron_barrier_ev": 0.857, "hole_barrier_ev": 3.393, "r2scan_gap_at_one_k_point_ev": 0.792}, "mean_of_all_stacks": {"electron_barrier_ev": 1.068, "hole_barrier_ev": 3.179, "percent_with_a_gap": 100.0}, "partly_crystallised": false, "strongest_bragg_peak_of_the_cations": 0.221, "mean_atom_of_the_channel_faces": {"bonds_to_insulator_anions": 2.0, "bonds_to_insulator_cations": 0.0, "bonds_along_the_face": 0.0, "share_with_under_four_bonds": 0.0}, "largest_force_left_ev_angstrom": 0.268, "quench_ps": 13.8, "structure_from_learned_potential": {"lattice_angstrom": [[10.88, 0.0, 0.0], [0.0, 10.88, 0.0], [0.0, 0.0, 32.71]], "sites_fractional": [["Si", 0.9766, 0.9773, 0.4142], ["Si", 0.2643, 0.2796, 0.421], ["Si", 0.0253, 0.5231, 0.4139], ["Si", 0.226, 0.7326, 0.413], ["Si", 0.5299, 0.0138, 0.4227], ["Si", 0.7354, 0.2254, 0.4206], ["Si", 0.4798, 0.4786, 0.4173], ["Si", 0.7743, 0.7649, 0.4204], ["Si", 0.1311, 0.3777, 0.3737], ["Si", 0.3767, 0.1246, 0.3821], ["Si", 0.1226, 0.8766, 0.3729], ["Si", 0.3779, 0.6255, 0.3754], ["Si", 0.6262, 0.3694, 0.3774], ["Si", 0.8725, 0.125, 0.3751], ["Si", 0.6303, 0.8746, 0.3775], ["Si", 0.8756, 0.6266, 0.3749], ["Si", 0.001, 0.2507, 0.3339], ["Si", 0.2541, 0.0051, 0.3352], ["Si", 0.9982, 0.7499, 0.3319], ["Si", 0.2532, 0.5027, 0.3321], ["Si", 0.4975, 0.2465, 0.3352], ["Si", 0.7493, 0.9988, 0.333], ["Si", 0.5035, 0.7524, 0.3345], ["Si", 0.7488, 0.4986, 0.3344], ["Si", 0.125, 0.125, 0.291], ["Si", 0.375, 0.375, 0.291], ["Si", 0.125, 0.625, 0.291], ["Si", 0.375, 0.875, 0.291], ["Si", 0.625, 0.125, 0.291], ["Si", 0.875, 0.375, 0.291], ["Si", 0.625, 0.625, 0.291], ["Si", 0.875, 0.875, 0.291], ["Si", 0.0, 0.0, 0.2495], ["Si", 0.25, 0.25, 0.2495], ["Si", 0.0, 0.5, 0.2495], ["Si", 0.25, 0.75, 0.2495], ["Si", 0.5, 0.0, 0.2495], ["Si", 0.75, 0.25, 0.2495], ["Si", 0.5, 0.5, 0.2495], ["Si", 0.75, 0.75, 0.2495], ["Si", 0.125, 0.375, 0.2079], ["Si", 0.375, 0.125, 0.2079], ["Si", 0.125, 0.875, 0.2079], ["Si", 0.375, 0.625, 0.2079], ["Si", 0.625, 0.375, 0.2079], ["Si", 0.875, 0.125, 0.2079], ["Si", 0.625, 0.875, 0.2079], ["Si", 0.875, 0.625, 0.2079], ["Si", 0.0, 0.25, 0.1663], ["Si", 0.25, 0.0, 0.1663], ["Si", 0.0, 0.75, 0.1663], ["Si", 0.25, 0.5, 0.1663], ["Si", 0.5, 0.25, 0.1663], ["Si", 0.75, 0.0, 0.1663], ["Si", 0.5, 0.75, 0.1663], ["Si", 0.75, 0.5, 0.1663], ["Si", 0.125, 0.125, 0.1247], ["Si", 0.375, 0.375, 0.1247], ["Si", 0.125, 0.625, 0.1247], ["Si", 0.375, 0.875, 0.1247], ["Si", 0.625, 0.125, 0.1247], ["Si", 0.875, 0.375, 0.1247], ["Si", 0.625, 0.625, 0.1247], ["Si", 0.875, 0.875, 0.1247], ["Si", 0.9998, 0.0007, 0.082], ["Si", 0.2462, 0.2534, 0.0816], ["Si", 0.004, 0.4947, 0.0827], ["Si", 0.248, 0.7503, 0.085], ["Si", 0.4996, 0.0002, 0.0855], ["Si", 0.7526, 0.2482, 0.0818], ["Si", 0.5011, 0.4991, 0.083], ["Si", 0.7551, 0.7434, 0.0832], ["Si", 0.1272, 0.3788, 0.0362], ["Si", 0.3742, 0.1228, 0.044], ["Si", 0.1196, 0.8665, 0.0425], ["Si", 0.3729, 0.6266, 0.0443], ["Si", 0.6256, 0.3758, 0.0406], ["Si", 0.8806, 0.1252, 0.0379], ["Si", 0.6258, 0.8727, 0.0464], ["Si", 0.8785, 0.615, 0.0411], ["Si", 0.9814, 0.2723, 0.9941], ["Si", 0.2699, 0.9718, 0.0064], ["Si", 0.014, 0.7251, 0.9991], ["Si", 0.2376, 0.5334, 0.9977], ["Si", 0.5144, 0.2297, 0.0025], ["Si", 0.7259, 0.011, 0.0041], ["Si", 0.4853, 0.7672, 0.0053], ["Si", 0.7685, 0.478, 0.9977], ["O", 0.6212, 0.1213, 0.9945], ["O", 0.9683, 0.4701, 0.4555], ["Nb", 0.0706, 0.1008, 0.8183], ["O", 0.8638, 0.8482, 0.7418], ["O", 0.219, 0.6211, 0.5249], ["Nb", 0.758, 0.6914, 0.6216], ["La", 0.0804, 0.8071, 0.7481], ["O", 0.3758, 0.9628, 0.8938], ["O", 0.4357, 0.7164, 0.5208], ["O", 0.1154, 0.5092, 0.6228], ["Nb", 0.7355, 0.7777, 0.7173], ["O", 0.6307, 0.1239, 0.4331], ["O", 0.1398, 0.9211, 0.8104], ["O", 0.4822, 0.1697, 0.7095], ["Nb", 0.9839, 0.9625, 0.5119], ["Nb", 0.5475, 0.3035, 0.8367], ["La", 0.239, 0.3398, 0.8037], ["La", 0.0181, 0.5917, 0.5569], ["O", 0.9337, 0.7664, 0.9609], ["O", 0.1912, 0.2542, 0.4626], ["O", 0.3689, 0.5111, 0.5963], ["O", 0.5294, 0.7164, 0.9609], ["O", 0.6695, 0.6582, 0.7531], ["O", 0.9946, 0.7169, 0.8133], ["O", 0.0287, 0.2446, 0.8495], ["O", 0.7185, 0.8291, 0.6583], ["La", 0.333, 0.7705, 0.9176], ["O", 0.0261, 0.235, 0.9481], ["Nb", 0.2772, 0.7791, 0.5128], ["O", 0.7971, 0.2808, 0.4616], ["O", 0.1437, 0.3853, 0.5533], ["O", 0.8955, 0.4571, 0.5313], ["O", 0.0843, 0.8235, 0.526], ["O", 0.8683, 0.555, 0.6159], ["La", 0.8747, 0.3109, 0.8955], ["O", 0.8815, 0.8697, 0.4301], ["O", 0.3707, 0.3838, 0.4352], ["O", 0.2139, 0.0213, 0.9645], ["O", 0.7343, 0.7072, 0.4637], ["O", 0.963, 0.7592, 0.6327], ["O", 0.3374, 0.9673, 0.7429], ["La", 0.5967, 0.0329, 0.6533], ["O", 0.9137, 0.0173, 0.8164], ["Nb", 0.7569, 0.9875, 0.8472], ["La", 0.2488, 0.132, 0.6956], ["La", 0.5073, 0.4806, 0.926], ["O", 0.6617, 0.3687, 0.8748], ["O", 0.9381, 0.5096, 0.8786], ["O", 0.2888, 0.7146, 0.7444], ["O", 0.6424, 0.8963, 0.8809], ["O", 0.5165, 0.9229, 0.5959], ["Nb", 0.4776, 0.3149, 0.7376], ["O", 0.1296, 0.6257, 0.4279], ["O", 0.0157, 0.1007, 0.5399], ["O", 0.373, 0.2895, 0.5657], ["Nb", 0.0204, 0.9234, 0.6418], ["O", 0.4698, 0.8063, 0.7916], ["O", 0.3797, 0.8726, 0.9905], ["O", 0.3245, 0.7498, 0.6151], ["O", 0.24, 0.1399, 0.8406], ["La", 0.011, 0.2851, 0.4971], ["O", 0.1029, 0.634, 0.7007], ["O", 0.5021, 0.9429, 0.4645], ["O", 0.0702, 0.0076, 0.881], ["O", 0.6427, 0.0266, 0.8095], ["La", 0.7662, 0.4608, 0.7308], ["O", 0.8265, 0.6373, 0.6905], ["La", 0.2023, 0.1423, 0.9114], ["Nb", 0.4348, 0.8329, 0.736], ["O", 0.5038, 0.1613, 0.8656], ["O", 0.3966, 0.5023, 0.769], ["O", 0.1635, 0.9637, 0.6113], ["O", 0.3762, 0.0142, 0.6515], ["O", 0.5972, 0.6128, 0.6298], ["O", 0.1455, 0.4969, 0.7676], ["O", 0.7476, 0.7429, 0.5705], ["Nb", 0.5441, 0.2475, 0.5638], ["O", 0.4537, 0.741, 0.6847], ["O", 0.2682, 0.7998, 0.456], ["O", 0.5336, 0.5261, 0.4609], ["O", 0.2222, 0.2666, 0.6388], ["O", 0.7112, 0.5314, 0.9555], ["O", 0.7316, 0.947, 0.9596], ["Nb", 0.994, 0.5583, 0.6626], ["O", 0.0923, 0.9496, 0.6942], ["O", 0.5965, 0.2143, 0.6163], ["O", 0.4719, 0.2615, 0.9559], ["O", 0.4225, 0.4078, 0.8526], ["La", 0.3993, 0.4908, 0.5159], ["O", 0.4596, 0.6428, 0.882], ["Nb", 0.0432, 0.8497, 0.8571], ["O", 0.3004, 0.3343, 0.7284], ["La", 0.4118, 0.0134, 0.8208], ["O", 0.4261, 0.228, 0.7921], ["O", 0.3157, 0.5075, 0.9566], ["O", 0.5973, 0.8993, 0.7233], ["La", 0.7513, 0.7492, 0.9255], ["O", 0.5936, 0.3915, 0.5356], ["O", 0.3388, 0.5245, 0.6767], ["La", 0.5603, 0.0522, 0.9229], ["Nb", 0.2658, 0.5445, 0.7319], ["O", 0.8737, 0.8413, 0.872], ["O", 0.8945, 0.0237, 0.6381], ["O", 0.5801, 0.4066, 0.7051], ["La", 0.5356, 0.6153, 0.8163], ["O", 0.3153, 0.9238, 0.5452], ["O", 0.1329, 0.6378, 0.9853], ["O", 0.8597, 0.476, 0.7952], ["O", 0.8227, 0.9357, 0.5191], ["La", 0.7502, 0.4915, 0.4827], ["Nb", 0.3419, 0.9174, 0.6036], ["Nb", 0.8825, 0.5929, 0.8334], ["O", 0.1393, 0.7507, 0.887], ["La", 0.6069, 0.8911, 0.5223], ["O", 0.7601, 0.1197, 0.8831], ["Nb", 0.4261, 0.6252, 0.6405], ["Nb", 0.2412, 0.3824, 0.5994], ["O", 0.951, 0.4229, 0.6902], ["O", 0.8662, 0.3689, 0.9819], ["O", 0.7278, 0.6431, 0.8505], ["O", 0.6111, 0.366, 0.7846], ["O", 0.1197, 0.1664, 0.7692], ["O", 0.0218, 0.0336, 0.4586], ["O", 0.5755, 0.1088, 0.5359]]}, "structure_after_r2scan": {"lattice_angstrom": [[10.88, 0.0, 0.0], [0.0, 10.88, 0.0], [0.0, 0.0, 32.71]], "sites_fractional": [["Si", 0.9703, 0.98, 0.4119], ["Si", 0.2577, 0.2817, 0.419], ["Si", 0.0197, 0.5225, 0.4115], ["Si", 0.218, 0.7336, 0.4113], ["Si", 0.5241, 0.0146, 0.4186], ["Si", 0.7299, 0.2246, 0.418], ["Si", 0.4719, 0.4823, 0.4152], ["Si", 0.773, 0.7645, 0.4176], ["Si", 0.1268, 0.3785, 0.3721], ["Si", 0.3714, 0.1266, 0.3811], ["Si", 0.119, 0.8798, 0.3719], ["Si", 0.373, 0.6292, 0.3743], ["Si", 0.6223, 0.3731, 0.3768], ["Si", 0.8681, 0.1267, 0.373], ["Si", 0.6281, 0.8744, 0.3761], ["Si", 0.8738, 0.6279, 0.3728], ["Si", 0.9998, 0.25, 0.3327], ["Si", 0.2532, 0.0049, 0.3342], ["Si", 0.9981, 0.7504, 0.3309], ["Si", 0.2517, 0.5025, 0.3314], ["Si", 0.4958, 0.2467, 0.3347], ["Si", 0.7477, 0.9973, 0.3319], ["Si", 0.5024, 0.7521, 0.3335], ["Si", 0.7475, 0.4982, 0.3335], ["Si", 0.125, 0.125, 0.291], ["Si", 0.375, 0.375, 0.291], ["Si", 0.125, 0.625, 0.291], ["Si", 0.375, 0.875, 0.291], ["Si", 0.625, 0.125, 0.291], ["Si", 0.875, 0.375, 0.291], ["Si", 0.625, 0.625, 0.291], ["Si", 0.875, 0.875, 0.291], ["Si", 0.0, 0.0, 0.2495], ["Si", 0.25, 0.25, 0.2495], ["Si", 0.0, 0.5, 0.2495], ["Si", 0.25, 0.75, 0.2495], ["Si", 0.5, 0.0, 0.2495], ["Si", 0.75, 0.25, 0.2495], ["Si", 0.5, 0.5, 0.2495], ["Si", 0.75, 0.75, 0.2495], ["Si", 0.125, 0.375, 0.2079], ["Si", 0.375, 0.125, 0.2079], ["Si", 0.125, 0.875, 0.2079], ["Si", 0.375, 0.625, 0.2079], ["Si", 0.625, 0.375, 0.2079], ["Si", 0.875, 0.125, 0.2079], ["Si", 0.625, 0.875, 0.2079], ["Si", 0.875, 0.625, 0.2079], ["Si", 0.0, 0.25, 0.1663], ["Si", 0.25, 0.0, 0.1663], ["Si", 0.0, 0.75, 0.1663], ["Si", 0.25, 0.5, 0.1663], ["Si", 0.5, 0.25, 0.1663], ["Si", 0.75, 0.0, 0.1663], ["Si", 0.5, 0.75, 0.1663], ["Si", 0.75, 0.5, 0.1663], ["Si", 0.125, 0.125, 0.1247], ["Si", 0.375, 0.375, 0.1247], ["Si", 0.125, 0.625, 0.1247], ["Si", 0.375, 0.875, 0.1247], ["Si", 0.625, 0.125, 0.1247], ["Si", 0.875, 0.375, 0.1247], ["Si", 0.625, 0.625, 0.1247], ["Si", 0.875, 0.875, 0.1247], ["Si", 0.0001, 0.0012, 0.082], ["Si", 0.2463, 0.2536, 0.0813], ["Si", 0.0029, 0.4963, 0.0823], ["Si", 0.249, 0.7497, 0.0849], ["Si", 0.4982, 0.0012, 0.0848], ["Si", 0.753, 0.2487, 0.0816], ["Si", 0.5013, 0.4993, 0.083], ["Si", 0.7559, 0.7439, 0.0831], ["Si", 0.1283, 0.3817, 0.036], ["Si", 0.3731, 0.1252, 0.042], ["Si", 0.1211, 0.8674, 0.0427], ["Si", 0.3752, 0.627, 0.0439], ["Si", 0.6263, 0.3779, 0.0402], ["Si", 0.8826, 0.1275, 0.0374], ["Si", 0.6283, 0.8744, 0.0462], ["Si", 0.8793, 0.6179, 0.0398], ["Si", 0.9835, 0.276, 0.9939], ["Si", 0.2709, 0.9694, 0.0054], ["Si", 0.0192, 0.727, 0.9981], ["Si", 0.2399, 0.535, 0.997], ["Si", 0.5161, 0.233, 0.0015], ["Si", 0.7273, 0.0147, 0.0043], ["Si", 0.4901, 0.767, 0.0053], ["Si", 0.7694, 0.4793, 0.9968], ["O", 0.6237, 0.1251, 0.9929], ["O", 0.9589, 0.466, 0.452], ["Nb", 0.0646, 0.1217, 0.8192], ["O", 0.8384, 0.8516, 0.741], ["O", 0.197, 0.6259, 0.5216], ["Nb", 0.7364, 0.695, 0.6196], ["La", 0.0614, 0.8395, 0.749], ["O", 0.3785, 0.9747, 0.8931], ["O", 0.4131, 0.7231, 0.5185], ["O", 0.0976, 0.5301, 0.619], ["Nb", 0.7136, 0.7773, 0.716], ["O", 0.6259, 0.1224, 0.4299], ["O", 0.1502, 0.9387, 0.8108], ["O", 0.5503, 0.1459, 0.7067], ["Nb", 0.9591, 0.9643, 0.5077], ["Nb", 0.5574, 0.3074, 0.8334], ["La", 0.2558, 0.3437, 0.7922], ["La", 0.9941, 0.6005, 0.5538], ["O", 0.9426, 0.7714, 0.9593], ["O", 0.1838, 0.2597, 0.4608], ["O", 0.3482, 0.5302, 0.5926], ["O", 0.533, 0.716, 0.9605], ["O", 0.6507, 0.6575, 0.7514], ["O", 0.9999, 0.7355, 0.8111], ["O", 0.004, 0.2617, 0.8454], ["O", 0.7042, 0.8335, 0.6557], ["La", 0.3318, 0.7822, 0.9197], ["O", 0.0323, 0.242, 0.9479], ["Nb", 0.2529, 0.7848, 0.5112], ["O", 0.792, 0.2768, 0.4595], ["O", 0.1261, 0.392, 0.5516], ["O", 0.8799, 0.4608, 0.5278], ["O", 0.0597, 0.8258, 0.523], ["O", 0.8505, 0.5647, 0.6136], ["La", 0.8704, 0.3314, 0.8961], ["O", 0.8792, 0.8697, 0.429], ["O", 0.3644, 0.3857, 0.4322], ["O", 0.2135, 0.001, 0.9612], ["O", 0.7327, 0.6996, 0.4597], ["O", 0.9409, 0.7709, 0.6287], ["O", 0.3118, 0.9764, 0.7345], ["La", 0.6099, 0.0388, 0.6463], ["O", 0.9209, 0.0158, 0.8141], ["Nb", 0.7615, 0.9915, 0.8464], ["La", 0.2157, 0.1368, 0.6891], ["La", 0.5083, 0.489, 0.9254], ["O", 0.6646, 0.3781, 0.8728], ["O", 0.9223, 0.5365, 0.8784], ["O", 0.2538, 0.7332, 0.7521], ["O", 0.6501, 0.904, 0.8819], ["O", 0.4994, 0.9256, 0.5924], ["Nb", 0.5041, 0.2823, 0.7331], ["O", 0.124, 0.6248, 0.4261], ["O", 0.9907, 0.0987, 0.537], ["O", 0.3564, 0.3061, 0.5679], ["Nb", 0.9906, 0.937, 0.6379], ["O", 0.449, 0.8238, 0.7911], ["O", 0.385, 0.8729, 0.9907], ["O", 0.3129, 0.7662, 0.6195], ["O", 0.2328, 0.1664, 0.8412], ["La", 0.0014, 0.2871, 0.4952], ["O", 0.0853, 0.6676, 0.6966], ["O", 0.4911, 0.9426, 0.4598], ["O", 0.0663, 0.0244, 0.88], ["O", 0.6458, 0.024, 0.8092], ["La", 0.7636, 0.466, 0.7309], ["O", 0.8066, 0.6443, 0.6874], ["La", 0.2079, 0.1459, 0.9141], ["Nb", 0.4056, 0.8386, 0.7359], ["O", 0.5039, 0.1738, 0.8648], ["O", 0.3851, 0.5165, 0.7619], ["O", 0.1429, 0.9731, 0.6124], ["O", 0.3649, 0.0428, 0.6452], ["O", 0.5717, 0.6229, 0.6302], ["O", 0.1482, 0.4777, 0.7494], ["O", 0.7224, 0.7458, 0.5685], ["Nb", 0.5239, 0.2544, 0.5606], ["O", 0.4033, 0.7101, 0.6931], ["O", 0.2541, 0.805, 0.4543], ["O", 0.5202, 0.5342, 0.4589], ["O", 0.1821, 0.2751, 0.6345], ["O", 0.7142, 0.5305, 0.9535], ["O", 0.7364, 0.9515, 0.9595], ["Nb", 0.9804, 0.5806, 0.661], ["O", 0.0473, 0.9742, 0.6911], ["O", 0.5981, 0.2195, 0.6095], ["O", 0.476, 0.2659, 0.9545], ["O", 0.434, 0.4209, 0.842], ["La", 0.3834, 0.5012, 0.514], ["O", 0.449, 0.6494, 0.8821], ["Nb", 0.0504, 0.8652, 0.8554], ["O", 0.3312, 0.2876, 0.7229], ["La", 0.401, 0.024, 0.8226], ["O", 0.4384, 0.2214, 0.7899], ["O", 0.3167, 0.5042, 0.9558], ["O", 0.5662, 0.886, 0.7167], ["La", 0.7577, 0.7561, 0.9266], ["O", 0.5737, 0.395, 0.5308], ["O", 0.3081, 0.5097, 0.6708], ["La", 0.5704, 0.0633, 0.9211], ["Nb", 0.2637, 0.5735, 0.7259], ["O", 0.8781, 0.8377, 0.8689], ["O", 0.859, 0.0313, 0.6295], ["O", 0.5792, 0.404, 0.7033], ["La", 0.5193, 0.6296, 0.816], ["O", 0.2907, 0.9279, 0.5447], ["O", 0.1381, 0.641, 0.9831], ["O", 0.8594, 0.5112, 0.7931], ["O", 0.7965, 0.939, 0.5138], ["La", 0.7357, 0.4869, 0.4786], ["Nb", 0.3281, 0.9319, 0.6024], ["Nb", 0.8739, 0.624, 0.8332], ["O", 0.1496, 0.7658, 0.884], ["La", 0.5825, 0.8977, 0.5197], ["O", 0.7625, 0.1292, 0.8806], ["Nb", 0.4006, 0.6252, 0.6389], ["Nb", 0.2158, 0.3961, 0.5986], ["O", 0.9449, 0.4422, 0.688], ["O", 0.8675, 0.3708, 0.9802], ["O", 0.7117, 0.6624, 0.8466], ["O", 0.6316, 0.3425, 0.7801], ["O", 0.1136, 0.1739, 0.7677], ["O", 0.0105, 0.0411, 0.4563], ["O", 0.5381, 0.1158, 0.5313]]}, "definitions": "The barrier for holes is the channel's valence edge less the insulator's, and that for electrons is the insulator's conduction edge less the channel's. By our own rule, the glass's valence edge passes over one filled level for every 20 anions, which in oxides usually puts it 0.2 to 0.7 eV under the highest, and with nitrogen can put it further. Its conduction edge passes over up to as many empty levels that are spread over fewer than ten atoms.", "run_times": ["r²SCAN and HSE06 on the channel's crystal in our DFT code (8 atoms): 26 s on 16 vCPUs (Intel Xeon).", "melt, quench and vibrations of the glass with PET-MAD, 6 runs (96 atoms): 1,830 to 2,358 s each on 4 vCPUs (AMD EPYC).", "r²SCAN relaxation of the glass in our DFT code, 6 runs (96 atoms): 200 to 916 s each on 16 vCPUs (AMD EPYC).", "levels of the glass in our DFT code, once with HSE06 and twice with dielectric-dependent PBE0, 6 runs (96 atoms): 263 to 400 s each on 16 vCPUs (AMD EPYC, Intel Xeon).", "melt and quench of the insulator on the channel with PET-MAD, 10 runs (212 atoms): 579 to 1,297 s each on 16 vCPUs (AMD EPYC, Intel Xeon).", "r²SCAN relaxation of the stack in our DFT code, 10 runs (212 atoms): 162 to 468 s each on 16 vCPUs (AMD EPYC, Intel Xeon)."]}